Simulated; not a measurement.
{"formula": "Th3Si2", "space_group": "P4/mbm", "property": "relaxed structure and ground state", "method": {"name": "PBEsol", "program": "VASP 6.6.1", "in_general": "The crystal is relaxed with density functional theory in VASP, a plane-wave PAW code, using PBEsol, a GGA functional, with spin. DFT starts from a learned potential's guess (PET-MAD or PET-OMat) where that lies near the starting structure, and from the starting structure too where the guess goes far. A few collinear magnetic orders are tried wherever a moment survives, and the relaxation keeps the starting symmetry unless such an order lowers it. All this is at 0 K, for perfectly ordered crystals, without zero-point energy, spin–orbit coupling, a Hubbard U or long-range dispersion forces. VASP gives the energies, forces and stresses, and our own optimiser moves the atoms and the cell, with the stress corrected for the finite cutoff."}, "notes": ["Thorium has no stable isotope, so this crystal is radioactive."], "values": {"volume_Å3_per_atom": 24.78, "density_g_per_cm3": 10.08, "formation_energy_eV_per_atom": -0.692, "band_gap_eV": 0.0, "magnetic_order": "none"}, "structure": {"cell": {"a": 7.759, "c": 4.115}, "sites": [["Th", "2a", 0, 0, 0], ["Th", "4h", 0.181, 0.681, 0.5], ["Si", "4g", 0.3872, 0.8872, 0]], "relaxed_in": "PBEsol", "starting_structure": "a calculated one from the Materials Project", "before_relaxation": {"space_group": "P4/mbm", "cell": {"a": 7.867, "c": 4.156}, "sites": [["Th", "2a", 0, 0, 0], ["Th", "4h", 0.1811, 0.6811, 0.5], ["Si", "4g", 0.3875, 0.8875, 0]]}}, "notes_on_the_results": {"notes": ["Relaxed Th₃Si₂: space group P4/mbm, 10 atoms in the primitive cell, 24.78 Å³ per atom, 10.08 g/cm³", "Neighbours: Th1 has 4 Si at 3.13 Å and 8 Th at 3.51 Å. Th2 has 6 Si (2 at 3.06 and 4 at 3.12 Å) and 11 Th (4 at 3.51 and 7 at 3.97 to 4.12 Å). Si has 1 Si at 2.48 Å and 8 Th (2 at 3.06, 4 at 3.12 and 2 at 3.13 Å).", "Formation energy: −0.692 eV per atom, from fcc Th (space group Fm-3m) and Si (space group Fd-3m).", "Magnetism: no moments. No lower state came from starting with parallel spins.", "Band gap (PBEsol): none, so it is a metal. The density of states at the Fermi level, averaged over about 0.1 eV, is 0.81 per eV per atom."]}, "run_times": {"this_calculation": ["The learned potential PET-MAD, first guess at the structure, which DFT may not use (10 atoms): 13 s on 4 vCPUs (AMD EPYC).", "VASP, PBEsol single point, 4 runs (10 atoms): from 46 s (90 k-points, light settings) to 84 s (90 k-points, spin-polarised, light settings) on 16 vCPUs (AMD EPYC), summing to 4.5 min.", "The learned potential PET-OMat, finite-difference Hessian to precondition DFT's relaxation, 2 runs (10 atoms): 9 to 15 s each on 4 vCPUs.", "VASP, PBEsol relaxation, 2 runs (10 atoms): 94 s (180 k-points, 3 steps) and 2.7 min (80 k-points, 4 steps) on 16 vCPUs.", "VASP, PBEsol single point with band energies (10 atoms, 180 k-points, bands at 72 k-points): 93 s on 16 vCPUs (Intel Xeon).", "Together these used 2.8 vCPU-hours."]}}